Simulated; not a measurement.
{"formula": "C12H28Cl2CuN4O10", "space_group": "P-1", "property": "relaxed structure and formation energy", "method": {"name": "r²SCAN+rVV10", "program": "dft", "known_error": "On molecular and organic crystals with hydrogen in our tests, none with a Hubbard U, it put 14 formation energies 0.1 eV per atom below their measured enthalpies, and made volumes 5% too small, on average. Its competing phases and elements may have used any of our builds. Put on one zero, their energies agreed within 0.13 meV per atom in nine of ten, but about one magnetic run in fifty ended in another state."}, "notes": ["The hull is built from a list of measured and predicted phases of these elements, in the same method. Most of those were relaxed by a learned potential and then loosely by DFT, which in a few left the potential's cell as it was.", "In our tests the cohesive energies of 22 transition metals missed by 0.4 eV per atom on average, and a compound carries its elements' errors in proportion.", "The formation energy leaves out zero-point energy, which matters with so much hydrogen, and in our tests those of compounds rich in N–H bonds lay 0.06 to 0.19 eV per atom below their measured enthalpies.", "The cohesive energy is relative to free atoms, and not to free molecules.", "An organic compound can lie far above the hull and still keep, since its bonds change only over high barriers.", "The groups are judged by their atoms' distances, and leave out bonds to metals.", "A label such as N1 counts that element's sites, in the structure's order.", "The formation energy is relative to N₂ molecules, H₂ molecules, fcc Cu, graphite, O₂ molecules and Cl₂ molecules.", "Our list of phases has no other structure of this formula, so none was compared.", "Without a U, the gap in r²SCAN+rVV10 of a compound with moments on an open d shell can be several times too narrow.", "r²SCAN+rVV10 can choose the wrong magnetic order, or give one to a crystal that really has none."], "caution": "Some of these results are doubtful; see the notes after them.", "structure": {"cell": {"a": 6.894, "b": 8, "c": 9.438, "alpha": 105.42, "beta": 107.68, "gamma": 99.82}, "sites": [["N", "2i", 0.0562, 0.957, 0.2095], ["N", "2i", 0.2436, 0.2257, 0.1012], ["H", "2i", 0.018, 0.3026, 0.4924], ["H", "2i", 0.0613, 0.4898, 0.1765], ["H", "2i", 0.0783, 0.126, 0.7964], ["H", "2i", 0.1659, 0.885, 0.2188], ["H", "2i", 0.1539, 0.535, 0.3827], ["H", "2i", 0.1641, 0.8103, 0.867], ["H", "2i", 0.1763, 0.0532, 0.4577], ["H", "2i", 0.1827, 0.8966, 0.6378], ["H", "2i", 0.2349, 0.3039, 0.0312], ["H", "2i", 0.2773, 0.5508, 0.7921], ["H", "2i", 0.3764, 0.1833, 0.1043], ["H", "2i", 0.3924, 0.3411, 0.4984], ["H", "2i", 0.4249, 0.4556, 0.2954], ["H", "2i", 0.4532, 0.1783, 0.3658], ["Cu", "1a", 0, 0, 0], ["C", "2i", 0.0406, 0.7998, 0.6253], ["C", "2i", 0.096, 0.7077, 0.7475], ["C", "2i", 0.1001, 0.4277, 0.268], ["C", "2i", 0.1334, 0.1094, 0.3623], ["C", "2i", 0.2836, 0.3464, 0.2632], ["C", "2i", 0.33, 0.2443, 0.3786], ["O", "2i", 0.254, 0.6224, 0.7234], ["O", "2i", 0.3238, 0.5966, 0.0481], ["O", "2i", 0.3159, 0.286, 0.7799], ["O", "2i", 0.4181, 0.8078, 0.3039], ["O", "2i", 0.503, 0.9011, 0.1068], ["Cl", "2i", 0.4813, 0.755, 0.1693]], "relaxed_in": "r²SCAN+rVV10", "before_relaxation": {"source": "a measured one from the Crystallography Open Database", "space_group": "P-1", "cell": {"a": 6.954, "b": 8.113, "c": 9.691, "alpha": 105.39, "beta": 108.61, "gamma": 99.23}, "sites": [["N", "2i", 0.0501, 0.9561, 0.2042], ["N", "2i", 0.2385, 0.2253, 0.1044], ["H", "2i", 0.0059, 0.2825, 0.4761], ["H", "2i", 0.0649, 0.4771, 0.1889], ["H", "2i", 0.0755, 0.1126, 0.8055], ["H", "2i", 0.1433, 0.8871, 0.2125], ["H", "2i", 0.1497, 0.5218, 0.3723], ["H", "2i", 0.156, 0.7969, 0.8536], ["H", "2i", 0.1675, 0.0523, 0.4414], ["H", "2i", 0.1704, 0.8933, 0.6475], ["H", "2i", 0.2149, 0.2939, 0.0421], ["H", "2i", 0.2835, 0.5665, 0.7836], ["H", "2i", 0.36, 0.1938, 0.105], ["H", "2i", 0.3925, 0.3188, 0.4833], ["H", "2i", 0.4119, 0.4402, 0.2986], ["H", "2i", 0.4297, 0.1699, 0.3561], ["Cu", "1a", 0, 0, 0], ["C", "2i", 0.0421, 0.8039, 0.6298], ["C", "2i", 0.095, 0.7079, 0.7465], ["C", "2i", 0.1017, 0.4246, 0.272], ["C", "2i", 0.1298, 0.1043, 0.3568], ["C", "2i", 0.2824, 0.3418, 0.2656], ["C", "2i", 0.3272, 0.2356, 0.3753], ["O", "2i", 0.2503, 0.6207, 0.7205], ["O", "2i", 0.3161, 0.5982, 0.0514], ["O", "2i", 0.323, 0.2909, 0.7877], ["O", "2i", 0.4238, 0.8099, 0.2993], ["O", "2i", 0.4958, 0.8928, 0.1014], ["Cl", "2i", 0.4771, 0.7522, 0.1657]]}}, "values": {"formation_energy_eV_per_atom": -0.283, "energy_above_hull_meV_per_atom": 443, "cohesive_energy_eV_per_atom": 4.01, "band_gap_eV": 1.64, "gap_is_direct": false, "least_direct_gap_eV": 2.55, "density_g_per_cm3": 1.89, "volume_Å3_per_atom": 8.07, "magnetic_order": "ferromagnetic", "kind_of_order_is_decided_in_this_method": false, "net_moment_μB_per_formula_unit": 1.0, "covalent_groups_of_non_metals_per_formula_unit": {"C6H14N2O": 2, "ClO4": 2}, "dimensions_of_bonding": 0, "is_polar": false, "nearest_neighbours_Å": {"H–O": 0.97, "N–H": 1.02, "H–C": 1.09, "O–Cl": 1.45, "N–Cu": 2.02}, "neighbours": {"N1 and N2": "2 H at 1.02 Å (105 to 106° apart), 1 C at 1.49 Å and 1 Cu at 2.02 to 2.03 Å (C–N–Cu 119 to 122°)", "H1, H2, H5, H6, H7, H8, H12, H13 and H14": "1 C at 1.09 to 1.11 Å", "H3 and H4": "1 N at 1.02 Å, facing 1 O at 1.96 to 1.97 Å (N–H···O 161 to 172°)", "H9 and H11": "1 N at 1.02 Å, facing 1 O at 2.27 to 2.37 Å (N–H···O 127 to 141°)", "H10": "1 O at 0.97 Å, facing 1 O at 2.16 Å (O–H···O 139°)", "Cu": "4 N (2 at 2.02 and 2 at 2.03 Å) [CuN₄ square]", "C1, C3 and C6": "2 H at 1.09 Å (107 to 108° apart) and 2 C at 1.52 to 1.53 Å (C–C–C 112 to 113°)", "C2": "1 H at 1.11 Å, 1 O at 1.42 Å and 2 C at 1.52 Å", "C4 and C5": "1 H at 1.09 to 1.10 Å, 1 N at 1.49 Å and 2 C at 1.52 to 1.53 Å", "O1": "1 H at 0.97 Å and 1 C at 1.42 Å", "O2, O3, O4 and O5": "1 Cl at 1.45 to 1.46 Å", "Cl": "4 O (3 at 1.45 and 1 at 1.46 Å)"}, "lowest_mixture_of_other_formulas": [{"formula": "(NH4)4(CO3)(HCO3)2·H2O", "space_group": "Fmm2", "share_of_atoms": 0.325, "formation_energy_eV_per_atom": -0.915, "structure_is_from": "the Materials Project"}, {"formula": "H2O", "space_group": "R-3", "share_of_atoms": 0.263, "formation_energy_eV_per_atom": -1.067, "structure_is_from": "the Materials Project"}, {"formula": "NH4Cl", "space_group": "P-43m", "share_of_atoms": 0.21, "formation_energy_eV_per_atom": -0.706, "structure_is_from": "the Materials Project"}, {"formula": "C", "share_of_atoms": 0.184}, {"formula": "Cu", "share_of_atoms": 0.018}], "energy_above_that_mixture_meV_per_atom": 443}, "measured": ["Measured at 150 K: a = 6.954 Å, b = 8.113 Å, c = 9.691 Å, α = 105.39°, β = 108.61° and γ = 99.23° (Fielden et al., Inorganic Chemistry, 2006; COD 4331832). The relaxed volume is 4.5% smaller. In the measured cell, the relaxed fractional coordinates put every atom but H within 0.08 Å of its measured place, and every H within 0.22 Å. A measured place of H is often rough, above all where it was found with X-rays, which hardly see H and put it too near the atom that it is bonded to."], "notes_on_the_results": {"notes": ["DFT reaches this structure both by itself and after a learned potential has taken the relaxation's first steps. No distortion of lower symmetry was looked for, except any that an order of spins or orbitals brings, so the crystal may be unstable against one.", "The lowest orders that were compared lie within 1 meV per magnetic atom of each other, so in this method the crystal would order only below about 10 K, if at all, unless other pairs of spins couple more strongly.", "The strongest bonds, judged by their lengths, form separate CuC₁₂O₂N₄H₂₈ and ClO₄ groups, and the shortest contact between those is H–O at 1.96 Å. Between atoms other than H it is O–O at 2.87 Å.", "The magnetic order is undecided, since the lowest states are too close to rank with confidence.", "The band gap runs from the top of the valence bands at the zone-boundary point k = (0, 0.5, −0.5) in the majority spin to the bottom of the conduction bands at the zone-boundary point k = (0.5, 0, 0) in the other. The least direct gap within one spin lies at the zone-boundary point k = (0, 0, 0.5). Here k is in the reciprocal axes of the conventional cell."]}, "run_times": {"relaxation_and_ground_state": ["The learned potential PET-MAD, first guess at the structure, which DFT may not use (57 atoms): 27 s on 4 vCPUs (Intel Xeon).", "r²SCAN+rVV10 single point, 17 runs: from 8 s (57 atoms, 18 k-points, light settings) to 28 s (57 atoms, 18 k-points, spin-polarised, light settings) on 16 vCPUs, summing to 3.7 min.", "r²SCAN+rVV10 relaxation, 5 runs (spin-polarised): from 27 s (57 atoms, 12 k-points, 9 steps) to 55 s (114 atoms, 48 k-points, 2 steps) on 16 vCPUs (AMD EPYC), summing to 3.5 min.", "r²SCAN+rVV10 single point with band energies, 2 runs (57 atoms, 96 k-points, spin-polarised): 44 s (bands at 37 k-points) and 56 s (bands at 94 k-points) on 16 vCPUs (AMD EPYC).", "Together these used 2.4 vCPU-hours."]}}